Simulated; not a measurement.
{"formula": "GeO2", "space_group": "I-4m2", "property": "Pockels effect", "method": {"name": "r²SCAN perturbation theory for χ⁽²⁾, the Raman tensors, the Born charges and the vibrations at Γ, in a clamped cell at 0 K and at low optical frequency", "program": "The DFT code, with our own scripts for combining those by Veithen, Gonze and Ghosez's formula", "known_error": "In our tests on ten bulk crystals with gaps over 1.5 eV in r²SCAN, a main entry was typically 16% from the measured one and 0.6 to 1.3 times it, but three or four times off against films of AlN and GaN, and other entries were rougher."}, "notes": ["r is in Voigt's notation, with x, y and z along a, b and c. Symmetry gives the entries that aren't listed, and all change sign in the inverted crystal.", "Each largest value is over all polarisations of the light and directions of the field. The field's sense, which isn't given, is the one that makes r positive, and its parts' signs follow that.", "A field E changes the refractive index n by −n³rE/2.", "A direction in square brackets is a lattice vector's.", "The remaining notes are on the crystal's structure and ground state.", "The gap in r²SCAN is typically 20 to 30% too narrow, by our tests."], "structure": {"cell": {"a": 9.017, "c": 5.05}, "sites": [["Ge", "8g", 0.175, 0.175, 0], ["O", "8h", 0.1937, 0.6937, 0.25], ["O", "8i", 0.1967, 0, 0.1439]], "relaxed_in": "r²SCAN", "starting_structure": "a calculated one from the Alexandria database"}, "values": {"largest_r_pm_per_V": 2.03, "largest_n3r_pm_per_V": 8.02, "largest_n3r_over_the_permittivity_along_the_field_pm_per_V": 1.75, "of_the_largest_r": {"light_polarised": "along [101]", "field": "at θ = 43° from z and φ = 0° from x", "electrons_part_pm_per_V": 1.33, "ions_part_pm_per_V": 0.7, "clamped_permittivity_along_the_field": 4.6, "vibrations_that_give_most": [{"frequency_cm-1": 152, "part_pm_per_V": 0.55, "kinetic_energy": "98% on O"}, {"frequency_cm-1": 557, "part_pm_per_V": -0.23, "kinetic_energy": "58% on O and 42% on Ge"}, {"frequency_cm-1": 293, "part_pm_per_V": 0.22, "kinetic_energy": "83% on O and 17% on Ge"}]}, "of_the_largest_n3r_over_the_permittivity": {"light_polarised": "at θ = 67° from z and φ = 0° from x", "field": "at θ = 32° from z and φ = 0° from x", "refractive_index": 1.581, "r_pm_per_V": 2.02, "electrons_part_pm_per_V": 1.28, "ions_part_pm_per_V": 0.74, "clamped_permittivity_along_the_field": 4.55, "vibrations_that_give_most": [{"frequency_cm-1": 152, "part_pm_per_V": 0.71, "kinetic_energy": "98% on O"}, {"frequency_cm-1": 557, "part_pm_per_V": -0.29, "kinetic_energy": "58% on O and 42% on Ge"}]}, "r_pm_per_V": {"r13": 1.95, "r51": 1.62}, "electrons_parts_pm_per_V": {"r13": 1.16, "r51": 1.17}, "ions_parts_pm_per_V": {"r13": 0.79, "r51": 0.46}, "refractive_indices_for_light_polarised": {"across c": 1.581, "along c": 1.578}}, "measured": ["Measured on GeO2 (quartz type, P3121): refractive index 1.697 (single crystal, at 589 nm, in the basal plane).", "Measured on GeO2 (quartz type, P3121): refractive index 1.724 (single crystal, at 589 nm, along c).", "Measured on GeO2 (α-quartz type, P3121): refractive index 1.695 (in the basal plane).", "Measured on GeO2 (P3121): refractive index 1.735 (at 589 nm, along c, polarizing microscope).", "Measured on GeO2 (P3221): refractive index 1.695 (single crystal, at 589 nm, in the basal plane, polarizing microscope)."], "ground_state": {"method": "r²SCAN", "program": "dft", "energy_above_hull_meV_per_atom": 86, "magnetic_order": "none"}, "notes_on_the_results": {"notes": ["The electrons' response keeps r²SCAN's own gap, which is about 4.5 eV on its k-mesh, though a mesh can miss the band edges. The cell is clamped, as above its acoustic resonances, so the part that a piezoelectric strain adds is left out.", "The product n³r is largest for about the same light and field as r.", "The remaining notes are on the crystal's structure and ground state.", "The crystal's relaxation began in space group I-4 with 12 atoms in the primitive cell, and ended within 0.03 Å of the higher symmetry of space group I-4m2.", "The crystal lies 86 meV per atom above another structure of this formula, one from the Materials Project in space group P4_2/mnm."]}, "run_times": {"this_property": ["r²SCAN DFPT Raman tensors and χ⁽²⁾ with their ground state (12 atoms, 3×3×3 k-mesh, 5×5×5 k-mesh for the density and further k-points of its own for the field's response): 30 s on 16 vCPUs (AMD EPYC).", "r²SCAN DFPT Γ-point phonons, permittivity and Born charges with their ground state (12 atoms, 45 k-points, further k-points of its own for the field's response): 14 s on 16 vCPUs (AMD EPYC).", "Together these used 12 vCPU-minutes."]}}